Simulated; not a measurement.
{"formula": "Na2Mg2(C2O4)3·2H2O", "space_group": "P2_1/c", "property": "orbital make-up of the electronic states", "method": {"name": "r²SCAN+rVV10, with Löwdin's projections of the states", "program": "our DFT code", "known_error": "In our tests on 61 crystals, our DFT code and VASP agreed within 0.05 eV on a centre and 1 point on a share nine times in ten, but another choice of orbitals often changes a share by 10 to 60% of itself, and typically moves a centre by 0.1 eV, or by 0.3 for an early metal's d and 0.7 for a metal's p."}, "notes": ["Our DFT code projects the states on free atoms' orbitals, made orthogonal by Löwdin's method, and our own script averages over energy, so counts and shares are approximate.", "A shell's centre is the mean energy of the middle 80% of its filled states, over all its element's atoms, and its marks are the means around their 10% and 90% points. Its count includes its share of the bonds, so a formally empty shell has one too.", "Energies are from the valence-band top, and states are counted down to −12 eV. A shell may have gaps between its marks, so its centre is a mean and needn't be a level. Weight in a distant band can pull a mark far out, and the centre too.", "The shares of the highest filled and the lowest empty state are means over any states that are degenerate with them. Those within 0.3 eV can differ, since a flatter band nearby can outweigh that state.", "The rest of the states lies in shells that aren't named, such as most elements' outer s, or in no orbital, as between the atoms. Most metals' empty p shells aren't projected on, so their neighbours' counts and shares take in part of that weight.", "The remaining notes are on the crystal's structure and ground state.", "The gap in r²SCAN+rVV10 is typically 20 to 30% too narrow, by our tests."], "caution": "Some of these results are doubtful; see the notes after them.", "values": {"filled_shells": {"H 1s": {"electrons_per_atom": 0.4, "centre_eV": -7.0, "lower_mark_eV": -7.8, "upper_mark_eV": -3.9}, "C 2p": {"electrons_per_atom": 1.9, "centre_eV": -6.1, "lower_mark_eV": -10.4, "upper_mark_eV": -2.5}, "O 2p": {"electrons_per_atom": 4.8, "centre_eV": -3.16, "lower_mark_eV": -7.0, "upper_mark_eV": -0.5}}, "shares_within_0.3_eV_of_the_valence_band_top_percent": {"O 2p": 82, "C 2p": 9, "H 1s": 1, "the rest": 8}, "shares_within_0.3_eV_of_the_conduction_band_bottom_percent": {"O 2p": 48, "C 2p": 47, "the rest": 5}, "shares_of_the_highest_filled_state_percent": {"O 2p": 82, "C 2p": 9, "the rest": 8}, "shares_of_the_lowest_empty_state_percent": {"C 2p": 49, "O 2p": 46, "the rest": 4}}, "structure": {"cell": {"a": 5.84, "b": 15.516, "c": 6.809, "beta": 100.51}, "sites": [["Na", "4e", 0.0342, 0.1827, 0.1913], ["Mg", "4e", 0.2312, 0.1001, 0.79], ["H", "4e", 0.3356, 0.0271, 0.1472], ["H", "4e", 0.4615, 0.1189, 0.1577], ["C", "4e", 0.0039, 0.5371, 0.076], ["C", "4e", 0.297, 0.6486, 0.7111], ["C", "4e", 0.4434, 0.7327, 0.7375], ["O", "4e", 0.08, 0.6567, 0.6712], ["O", "4e", 0.1038, 0.1045, 0.4867], ["O", "4e", 0.1155, 0.5244, 0.2492], ["O", "4e", 0.3225, 0.0859, 0.093], ["O", "4e", 0.346, 0.2241, 0.7781], ["O", "4e", 0.346, 0.6992, 0.2734], ["O", "4e", 0.4123, 0.5797, 0.7312]], "relaxed_in": "r²SCAN+rVV10", "starting_structure": "a measured one from the Crystallography Open Database"}, "ground_state": {"method": "r²SCAN+rVV10", "program": "our DFT code", "energy_above_hull_meV_per_atom": 72, "magnetic_order": "none"}, "notes_on_the_results": {"notes": ["What a shell has below the lowest energy that is counted, as in the 2s bands of N, O and F, is left out, so its count can be short. That limit may run through a band here, so the marks and centres of C 2p may depend on it."]}, "run_times": {"this_property": ["Our DFT code, r²SCAN+rVV10 single point with density of states (56 atoms, 60 k-points, 360-point k-mesh for the density of states): 2.6 min on 16 vCPUs (AMD EPYC)."]}}